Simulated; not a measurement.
{"formula": "Ba2TiGe2O8", "space_group": "P4bm", "property": "phonon spectrum", "method": {"name": "harmonic phonons by finite displacements in r²SCAN", "program": "Our DFT code for the forces and phonopy 4.13 for the interpolation, with our own scripts for the force constants and sums", "known_error": "In our tests of r²SCAN, 11 of 136 crystals with a measured structure had an imaginary mode, and in 7 crystals whose lowest mode was at 20i to 73i cm⁻¹, VASP's lay within 9 cm⁻¹ of it."}, "notes": ["The force constants are from frozen waves at 6 distinct wavevectors, on a superlattice that is at least 10 Å across.", "The LO–TO splitting is from Born charges and ε∞ found by perturbation theory in our DFT code with r²SCAN.", "The optical frequencies at Γ are without the shift of the longitudinal modes.", "The zone's boundary is listed only where a wave doubles the cell.", "A negative frequency is an imaginary one.", "The remaining notes are on the crystal's structure and ground state.", "A measured crystal that otherwise matches it is reported with a distortion to a lower symmetry, which the calculated one lacks.", "In a wide-gap oxide of Ti, V, Nb, Ta, Mo or W, the gap in r²SCAN is typically 0 to 15% below the measured edge of absorption, by our tests."], "caution": "Some of these results are doubtful; see the notes after them.", "structure": {"cell": {"a": 8.762, "c": 5.366}, "sites": [["Ba", "4c", 0.172, 0.672, 0], ["Ti", "2a", 0, 0, 0.4425], ["Ge", "4c", 0.3681, 0.8681, 0.4784], ["O", "2a", 0, 0, 0.7568], ["O", "2b", 0.5, 0, 0.3416], ["O", "4c", 0.3729, 0.8729, 0.7971], ["O", "8d", 0.0807, 0.1985, 0.3297]], "relaxed_in": "r²SCAN", "starting_structure": "a calculated one from the Materials Project"}, "values": {"has_imaginary_modes": true, "most_imaginary_frequency_cm-1": -53, "most_imaginary_at": "A", "highest_frequency_cm-1": 942, "optical_frequencies_at_gamma_cm-1": [34, 35, 35, 50, 71, 71, 75, 89, 91, 96, 96, 108, 108, 112, 118, 132, 132, 133, 137, 137, 152, 152, 170, 170, 171, 171, 182, 196, 197, 216, 225, 225, 238, 253, 253, 277, 292, 292, 307, 307, 313, 340, 342, 350, 350, 358, 363, 376, 376, 380, 441, 441, 448, 458, 468, 480, 480, 506, 508, 710, 741, 741, 744, 744, 787, 787, 791, 796, 813, 840, 857, 879, 879, 900, 901], "highest_longitudinal_frequency_at_gamma_cm-1": 935, "frequencies_at_zone_boundary_cm-1": {"A": [-53, -53, 13, 13, 54, 54, 74, 74, 85, 85, 90, 90, 90, 90, 95, 95, 118, 118, 119, 119, 122, 122, 125, 125, 158, 158, 181, 181, 190, 190, 195, 195, 211, 211, 236, 236, 259, 259, 275, 275, 286, 286, 318, 318, 348, 348, 351, 351, 379, 379, 381, 381, 401, 401, 430, 430, 466, 466, 482, 482, 520, 520, 719, 719, 741, 741, 786, 786, 809, 809, 811, 811, 838, 838, 868, 868, 928, 928], "M": [-44, -44, 35, 35, 51, 51, 51, 51, 71, 71, 88, 88, 88, 88, 112, 112, 127, 127, 128, 128, 139, 139, 141, 141, 146, 146, 177, 177, 205, 205, 210, 210, 210, 210, 241, 241, 262, 262, 262, 262, 283, 283, 316, 316, 343, 343, 354, 354, 380, 380, 392, 392, 426, 426, 433, 433, 470, 470, 488, 488, 508, 508, 720, 720, 741, 741, 784, 784, 795, 795, 838, 838, 851, 851, 870, 870, 901, 901], "R": [-38, -38, 22, 22, 56, 56, 74, 74, 80, 80, 85, 85, 94, 94, 104, 104, 114, 114, 118, 118, 124, 124, 137, 137, 143, 143, 166, 166, 182, 182, 204, 204, 218, 218, 241, 241, 254, 254, 269, 269, 290, 290, 327, 327, 347, 347, 358, 358, 363, 363, 384, 384, 400, 400, 438, 438, 460, 460, 476, 476, 525, 525, 720, 720, 742, 742, 784, 784, 794, 794, 815, 815, 839, 839, 871, 871, 930, 930], "Z": [-19, -19, 21, 31, 61, 61, 72, 76, 76, 77, 79, 79, 88, 101, 110, 110, 111, 115, 120, 120, 131, 131, 131, 131, 145, 166, 166, 171, 177, 177, 188, 191, 202, 216, 216, 227, 259, 259, 273, 300, 300, 306, 315, 315, 347, 350, 354, 354, 358, 364, 377, 377, 377, 438, 438, 443, 450, 463, 463, 473, 514, 544, 710, 741, 741, 743, 743, 791, 797, 797, 815, 818, 819, 858, 871, 871, 923, 942], "X": [-14, -14, 32, 32, 44, 44, 63, 63, 67, 67, 85, 85, 97, 97, 106, 106, 121, 121, 128, 128, 135, 135, 142, 142, 153, 153, 165, 165, 194, 194, 216, 216, 226, 226, 239, 239, 252, 252, 268, 268, 277, 277, 330, 330, 351, 351, 359, 359, 365, 365, 390, 390, 409, 409, 457, 457, 473, 473, 480, 480, 507, 507, 722, 722, 743, 743, 786, 786, 794, 794, 833, 833, 846, 846, 877, 877, 901, 901]}, "dispersion_cm-1": {"(ζ, 0, 0)": {"ζ = 0": [0, 0, 0, 34, 35, 50, 56, 71, 74, 75, 89, 91, 96, 96, 108, 112, 115, 118, 132, 133, 133, 137, 137, 152, 152, 170, 170, 171, 173, 182, 196, 197, 216, 225, 227, 238, 253, 253, 277, 292, 301, 307, 313, 340, 342, 350, 350, 358, 363, 363, 376, 381, 408, 441, 448, 458, 464, 468, 480, 485, 506, 508, 710, 741, 742, 744, 786, 787, 791, 796, 813, 837, 840, 857, 879, 880, 900, 901], "ζ = 1/4*": [-26, 17, 27, 34, 41, 49, 60, 62, 70, 75, 79, 88, 99, 101, 107, 112, 113, 119, 127, 130, 132, 140, 145, 145, 153, 153, 168, 170, 188, 188, 203, 213, 216, 222, 230, 239, 255, 257, 272, 274, 290, 291, 326, 337, 345, 349, 356, 356, 362, 370, 378, 385, 407, 428, 452, 462, 465, 472, 481, 482, 506, 508, 713, 734, 742, 743, 786, 787, 792, 796, 822, 836, 840, 855, 878, 878, 900, 901], "ζ = 1/3*": [-36, 21, 30, 36, 46, 53, 57, 63, 69, 73, 80, 87, 96, 101, 103, 112, 115, 124, 125, 130, 131, 140, 144, 144, 151, 153, 166, 169, 190, 195, 208, 215, 219, 223, 232, 239, 257, 257, 265, 271, 283, 286, 327, 334, 347, 350, 356, 360, 364, 366, 383, 387, 407, 421, 454, 460, 468, 474, 480, 481, 506, 508, 715, 730, 742, 743, 786, 786, 793, 795, 827, 836, 841, 853, 877, 878, 901, 901], "ζ = 1/2": [-14, -14, 32, 32, 44, 44, 63, 63, 67, 67, 85, 85, 97, 97, 106, 106, 121, 121, 128, 128, 135, 135, 142, 142, 153, 153, 165, 165, 194, 194, 216, 216, 226, 226, 239, 239, 252, 252, 268, 268, 277, 277, 330, 330, 351, 351, 359, 359, 365, 365, 390, 390, 409, 409, 457, 457, 473, 473, 480, 480, 507, 507, 722, 722, 743, 743, 786, 786, 794, 794, 833, 833, 846, 846, 877, 877, 901, 901]}, "(ζ, ζ, 0)": {"ζ = 0": [0, 0, 0, 34, 35, 50, 56, 71, 74, 75, 89, 91, 96, 96, 108, 112, 115, 118, 132, 133, 133, 137, 137, 152, 152, 170, 170, 171, 173, 182, 196, 197, 216, 225, 227, 238, 253, 253, 277, 292, 301, 307, 313, 340, 342, 350, 350, 358, 363, 363, 376, 381, 408, 441, 448, 458, 464, 468, 480, 485, 506, 508, 710, 741, 742, 744, 786, 787, 791, 796, 813, 837, 840, 857, 879, 880, 900, 901], "ζ = 1/4*": [-54, 24, 28, 32, 49, 49, 57, 66, 73, 73, 80, 91, 97, 101, 104, 110, 119, 122, 126, 129, 139, 139, 141, 142, 147, 153, 169, 173, 191, 194, 206, 212, 222, 224, 226, 245, 247, 256, 265, 279, 293, 294, 319, 321, 341, 348, 350, 354, 377, 380, 383, 387, 406, 436, 436, 453, 468, 474, 480, 488, 506, 508, 714, 730, 741, 743, 785, 786, 793, 795, 828, 839, 840, 855, 874, 877, 901, 901], "ζ = 7/24*": [-57, 26, 32, 33, 45, 52, 56, 67, 70, 72, 78, 86, 99, 101, 104, 112, 120, 121, 126, 132, 138, 139, 141, 141, 146, 151, 170, 174, 192, 197, 208, 211, 221, 224, 229, 241, 247, 257, 267, 276, 292, 293, 317, 317, 342, 346, 351, 354, 378, 381, 389, 390, 405, 432, 435, 452, 468, 472, 483, 488, 506, 508, 715, 728, 741, 742, 785, 786, 794, 795, 832, 839, 841, 854, 873, 876, 901, 901], "ζ = 1/2": [-44, -44, 35, 35, 51, 51, 51, 51, 71, 71, 88, 88, 88, 88, 112, 112, 127, 127, 128, 128, 139, 139, 141, 141, 146, 146, 177, 177, 205, 205, 210, 210, 210, 210, 241, 241, 262, 262, 262, 262, 283, 283, 316, 316, 343, 343, 354, 354, 380, 380, 392, 392, 426, 426, 433, 433, 470, 470, 488, 488, 508, 508, 720, 720, 741, 741, 784, 784, 795, 795, 838, 838, 851, 851, 870, 870, 901, 901]}, "(0, 0, ζ)": {"ζ = 0": [0, 0, 0, 34, 35, 35, 50, 71, 71, 75, 89, 92, 96, 96, 108, 108, 112, 132, 132, 133, 137, 137, 152, 152, 157, 170, 170, 171, 171, 183, 196, 204, 216, 225, 225, 239, 253, 253, 277, 292, 292, 307, 307, 313, 340, 342, 350, 350, 358, 363, 376, 376, 381, 441, 441, 448, 458, 473, 480, 480, 506, 543, 710, 741, 741, 744, 744, 787, 787, 791, 812, 813, 840, 866, 879, 879, 900, 935], "ζ = 1/4*": [-17, -17, 33, 38, 51, 51, 67, 70, 70, 74, 83, 92, 92, 97, 103, 108, 108, 124, 129, 129, 135, 139, 139, 139, 148, 168, 168, 174, 174, 180, 191, 196, 209, 221, 221, 233, 257, 257, 275, 297, 297, 309, 311, 311, 345, 345, 351, 351, 358, 364, 376, 376, 378, 440, 440, 449, 450, 471, 471, 473, 511, 543, 710, 741, 741, 743, 743, 791, 792, 792, 814, 815, 828, 862, 875, 875, 913, 938], "ζ = 1/2": [-19, -19, 21, 31, 61, 61, 72, 76, 76, 77, 79, 79, 88, 101, 110, 110, 111, 115, 120, 120, 131, 131, 131, 131, 145, 166, 166, 171, 177, 177, 188, 191, 202, 216, 216, 227, 259, 259, 273, 300, 300, 306, 315, 315, 347, 350, 354, 354, 358, 364, 377, 377, 377, 438, 438, 443, 450, 463, 463, 473, 514, 544, 710, 741, 741, 743, 743, 791, 797, 797, 815, 818, 819, 858, 871, 871, 923, 942]}}, "density_of_states": {"bin_width_cm-1": 50, "percent_of_modes": [4, 12, 14, 7, 7, 7, 5, 9, 4, 5, 3, 0, 0, 0, 5, 5, 5, 3, 3], "percent_imaginary": 1.9}, "mean_frequency_cm-1": null, "zero_point_energy_meV_per_atom": null, "vibrational_entropy_J_per_K_mol_atoms": null, "isochoric_heat_capacity_J_per_K_mol_atoms": null}, "ground_state": {"method": "r²SCAN", "program": "our DFT code", "energy_above_hull_meV_per_atom": 9, "magnetic_order": "none"}, "notes_on_the_results": {"notes": ["There are imaginary modes at 5 of the 6 wavevectors that were calculated. The lowest calculated mode is 53i cm⁻¹ at A. It has 66% of its kinetic energy on O, 18% on Ba and 15% on Ge, and moves the atoms mostly perpendicular to c. O moves furthest. So the crystal would distort at 0 K, unless zero-point motion prevents it. Heat can make such a structure stable, which harmonic phonons can't show. The interpolation between the waves goes down to 70i cm⁻¹, which may be its own error.", "The sums over the modes don't count as values, since they need every mode to be real. With every imaginary mode, which is 1.9% of all, taken as a real one of the same size, the sums over the zone give a mean frequency of 349 cm⁻¹, a zero-point energy of 65.0 meV per atom, and at 298 K an entropy of 24.7 and a heat capacity of 19.1 J/(K·mol of atoms). The lowest gap in the spectrum runs from 489 to 506 cm⁻¹.", "The dispersion's lines are in the reciprocal axes of the conventional cell, and run from Γ up to the wave that doubles the primitive cell. A point with * is interpolated, which is least sure for the lowest branches, and can make a real mode imaginary. At ζ = 0 the longitudinal modes have their shift for that direction. A mode with * that lies below the lowest calculated one may be the interpolation's own error. Here the interpolation may well make the lowest modes too soft."]}, "run_times": {"this_property": ["Our DFT code, r²SCAN single point (26 atoms, 32 k-points): 32 s on 4 vCPUs (AMD EPYC).", "Our DFT code, r²SCAN single point, 100 runs: from 12 s (26 atoms, 32 k-points) to 38 s (52 atoms, 16 k-points) on 16 vCPUs (AMD EPYC), summing to 42 min.", "Our DFT code, r²SCAN DFPT permittivity and Born charges with their ground state (26 atoms, 24 k-points, further k-points of its own for the field's response): 19 s on 16 vCPUs (AMD EPYC).", "phonopy, phonon spectrum and thermal properties from given force constants (26 atoms): 4 s on 4 vCPUs (AMD EPYC).", "phonopy, phonon density of states from given force constants (26 atoms): 2 s on 4 vCPUs (AMD EPYC).", "phonopy, phonon dispersion from given force constants (26 atoms): 2 s on 4 vCPUs (AMD EPYC).", "Together these used 11 vCPU-hours."]}}